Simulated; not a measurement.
{"formula": "Ce4Si2O7Se3", "space_group": "I4_1/amd", "property": "a calculation that gave no result", "of": {"calculation": "relaxation and ground state"}, "method": {"name": "r²SCAN", "program": "dft"}, "structure": {"origin_choice": 2, "cell": {"a": 12.237, "c": 14.577}, "sites": [["Ce", "16g", 0.1725, 0.4225, 0.875], ["Ce", "16h", 0, 0.0112, 0.3347], ["Si", "16h", 0, 0.1264, 0.0933], ["O", "8e", 0, 0.25, 0.1396], ["O", "16h", 0, 0.0254, 0.1697], ["O", "32i", 0.1175, 0.1098, 0.0404], ["Se", "4a", 0, 0.75, 0.125], ["Se", "4b", 0, 0.25, 0.375], ["Se", "16f", 0.3534, 0, 0]], "relaxed_in": null, "starting_structure": "a calculated one from the Materials Project"}, "notes_on_the_results": {"notes": ["It was stopped before it finished."]}, "run_times": {"relaxation_and_ground_state": ["The learned potential PET-MAD, first guess at the structure, which DFT may not use (64 atoms): 27 s on 4 vCPUs (AMD EPYC).", "r²SCAN single point, 66 runs (spin-polarised): from 3.2 min to 2.2 h (both of those: 64 atoms, 16 k-points, light settings) on 16 vCPUs, summing to 37 h.", "r²SCAN single point, 3 runs (spin-polarised): from 59 min to 2.0 h (both of those: 64 atoms, 45 k-points) on 32 vCPUs (Intel Xeon), summing to 4.5 h.", "r²SCAN relaxation (64 atoms, 16 k-points, spin-polarised, 8 steps): 11 min on 16 vCPUs (AMD EPYC).", "r²SCAN single point, with its SCF unconverged, 6 runs (spin-polarised): from 5.1 min (64 atoms, 16 k-points, light settings) to 32 min (64 atoms, 45 k-points) on 16 vCPUs, summing to 2.1 h.", "r²SCAN single point, 21 runs (64 atoms): from 12 s (16 k-points, light settings) to 7.8 min (16 k-points, spin-polarised, light settings) on 16 vCPUs, summing to 93 min.", "r²SCAN single point, out of memory (128 atoms, 8 k-points, spin-polarised, light settings): 4 s on 32 vCPUs (Intel Xeon).", "Together these used 795 vCPU-hours."]}}